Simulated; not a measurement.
{"formula": "Ba5Te4I", "space_group": "Immm", "property": "Bader charges", "method": {"name": "r²SCAN+rVV10, with Bader's analysis of the density", "program": "our DFT code", "known_error": "In our tests on over 100 crystals, our DFT code's and VASP's mean charges of an element differed by 0.01 e in the median, and by about 0.3 e at most, in perchlorates, where our DFT code's match a calculation with all the electrons."}, "notes": ["A Bader charge is not an oxidation state: in a salt it's usually smaller, and in an alloy it also counts how the atoms share the space.", "Our own script averages the atoms' charges, and gives any maximum of the density on a bond between two like atoms of a non-metal or metalloid to those atoms.", "Electrons between the atoms, as in an electride, count as an atom's unless the density has a maximum there.", "The values leave out spin–orbit coupling."], "caution": "The crystal's structure or ground state is in some doubt; see the notes after the results.", "values": {"mean_charges_e": {"Ba": 1.36, "Te": -1.47, "I": -0.9}, "mean_basin_volumes_Å3": {"Ba": 30.2, "Te": 55.9, "I": 52.7}}, "structure": {"cell": {"a": 4.949, "b": 6.985, "c": 24.726}, "sites": [["Ba", "2a", 0, 0, 0], ["Ba", "4i", 0, 0, 0.1991], ["Ba", "4i", 0, 0, 0.3937], ["Te", "4j", 0.5, 0, 0.0981], ["Te", "4j", 0.5, 0, 0.2993], ["I", "2d", 0.5, 0, 0.5]], "relaxed_in": "r²SCAN+rVV10", "starting_structure": "a calculated one from the Alexandria database"}, "ground_state": {"method": "r²SCAN+rVV10", "program": "our DFT code", "energy_above_hull_meV_per_atom": 7, "magnetic_order": "none"}, "notes_on_the_results": {"notes": ["The remaining notes are on the crystal's structure and ground state.", "Another structure of this formula, one built by analogy with a form of Ba₅Se₄I, in space group C2/m, lies 6 meV per atom below the crystal."]}, "run_times": {"this_property": ["Our DFT code, r²SCAN+rVV10 single point with Bader charges (10 atoms, 240 k-points): 22 s on 16 vCPUs (Intel Xeon)."]}}